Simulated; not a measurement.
{"material": "an amorphous solid of 24.0% Y₂O₃, 21.0% Al₂O₃, 55.0% SiO₂ by moles", "nominal_atomic_percent": {"Al": 10.77, "O": 62.82, "Si": 14.1, "Y": 12.31}, "how_its_cells_were_made": "The learned potential PET-MAD-S 1.6 cooled 6 melts of about 100 atoms (starting temperature 3700 to 4200 K) at 80 to 93 K/ps, with its pressure corrected to DFT's, to 45% of their starting temperature, and then to 300 K in a few ps. VASP, in r²SCAN+rVV10 without spin, then relaxed each glass's atoms and volume at 0 K. Springs kept the hot anions from pairing. So fast a quench leaves more disorder than a real glass has, and the composition may really crystallise or unmix.", "cell": "Number 5 of 6. One cell's values scatter about the glass's.", "atoms_in_the_cell": {"Al": 10, "O": 61, "Si": 14, "Y": 12}, "structure": {"method": "A learned potential's quench, last relaxed in r²SCAN+rVV10 by our DFT code.", "cubic_cell_side_angstrom": 10.927, "positions_angstrom": {"Al": [[0.05, 1.4, 10.4], [0.29, 8.01, 1.51], [8.59, 3.65, 9.89], [2.86, 7.49, 5.71], [1.16, 10.87, 2.02], [1.11, 5.16, 5.9], [9.06, 6.46, 2.37], [8.26, 1.7, 5.53], [9.55, 4.03, 4.19], [6.59, 10.78, 5.18]], "O": [[0.99, 8.48, 10.86], [8.8, 3.31, 8.21], [0.61, 9.3, 8.51], [1.38, 6.71, 6.87], [2.64, 2.21, 8.31], [6.83, 1.07, 6.44], [4.71, 5.87, 8.69], [6.14, 2.42, 3.07], [10.66, 6.97, 3.0], [4.37, 6.6, 5.49], [9.7, 7.22, 0.76], [0.73, 9.88, 6.0], [2.8, 8.98, 4.71], [10.11, 10.62, 10.53], [6.26, 5.07, 3.47], [4.13, 10.74, 8.14], [2.37, 4.85, 8.97], [0.45, 3.74, 7.69], [5.35, 9.65, 0.12], [1.37, 0.23, 3.72], [2.64, 0.69, 5.79], [1.85, 6.35, 4.58], [5.72, 1.51, 10.19], [7.46, 10.18, 1.71], [10.43, 6.99, 9.01], [10.52, 2.75, 3.5], [6.94, 3.82, 10.24], [3.48, 2.11, 3.04], [5.76, 8.48, 8.36], [10.71, 1.4, 8.5], [5.13, 0.39, 1.9], [5.41, 3.23, 8.11], [7.11, 6.55, 5.86], [8.21, 8.34, 7.49], [7.89, 7.57, 2.95], [5.22, 8.63, 2.44], [2.64, 10.24, 1.3], [9.85, 2.03, 6.15], [3.37, 8.9, 9.71], [7.69, 9.95, 9.41], [4.34, 3.8, 10.45], [9.13, 4.76, 2.6], [0.55, 1.4, 1.25], [9.17, 8.33, 5.24], [10.4, 5.02, 5.31], [5.41, 3.46, 5.42], [0.93, 3.04, 10.23], [1.88, 7.3, 2.07], [2.22, 3.84, 5.7], [3.27, 8.31, 7.32], [1.26, 4.71, 2.56], [7.86, 7.25, 9.77], [6.63, 9.03, 5.3], [9.29, 2.26, 10.79], [8.14, 0.29, 4.43], [1.54, 0.17, 9.98], [3.21, 6.34, 10.77], [5.1, 0.49, 4.52], [9.41, 5.05, 10.51], [7.94, 3.3, 4.73], [10.82, 9.59, 2.16]], "Si": [[4.24, 9.11, 8.33], [4.88, 1.39, 3.16], [5.64, 3.07, 9.72], [7.31, 8.52, 8.88], [3.79, 5.19, 9.81], [5.87, 9.87, 1.63], [10.13, 2.65, 7.61], [0.49, 9.81, 10.05], [6.39, 3.64, 4.12], [1.64, 3.39, 8.81], [1.23, 6.21, 3.11], [7.75, 8.02, 5.96], [1.95, 10.32, 4.98], [9.35, 6.64, 10.15]], "Y": [[10.56, 8.13, 6.91], [1.7, 2.55, 4.14], [1.89, 7.22, 9.02], [3.51, 8.26, 0.93], [10.68, 3.5, 1.45], [3.81, 0.31, 10.58], [5.87, 7.09, 3.92], [5.47, 5.27, 6.8], [4.59, 1.76, 6.71], [1.6, 0.28, 7.69], [8.96, 9.5, 3.31], [7.81, 0.51, 10.78]]}}, "density": {"method": "The volume that VASP's r²SCAN+rVV10 gave after the learned potential's quench.", "known_error": "It was 4% from the measured density (root mean square) in 45 oxide glasses and dense films.", "g_per_cm3": 3.44}, "thermal_conductivity": {"method": "Calculated by the harmonic theory of Allen and Feldman, in r²SCAN+rVV10 without spin, by our plane-wave PAW DFT code. That relaxed the cell's atoms again at its volume, to 0.003 eV/Å, and found its force constants by perturbation theory, at 500 eV and Γ. They were interpolated to 4×4×4 wavevectors, with the long-ranged forces of the Born charges. A mode's diffusivity sums its couplings to the others by the heat flux, and we gave that sum's delta function a Gaussian's standard deviation of 1.4 meV, which is four spacings of the lower half of the modes. The modes have Bose–Einstein statistics, and the structure is frozen at every temperature. Anharmonicity, the long free paths of sound waves, any electrons' heat and a film's interfaces are left out.", "known_error": "It usually reads low, and it failed its check on films. For about 55 bulk oxide glasses at room temperature, it gave a median 0.8 of the measured value, and 0.65 to 1.1 for eight in ten. About a quarter of those were measured as diffusivities, which we multiplied by our own heat capacities. For 19 oxide and nitride films the median was 0.8 too, but that range was 0.5 to 1.6, and it predicted the changes between one laboratory's films no better than assuming none. In–Zn and In–Ga–Zn oxides read 0.45 to 0.75, and no oxide of Hf or Zr could be checked. Other temperatures are nearly unchecked, and the cold values can be much lower still, as Si₃N₄'s was at 100 K.", "at_300_k_w_per_m_k": 0.755, "along_x_y_and_z_at_300_k_w_per_m_k": [0.706, 0.774, 0.785], "by_temperature_w_per_m_k": {"100 K": 0.377, "150 K": 0.524, "200 K": 0.627, "250 K": 0.701, "300 K": 0.755, "400 K": 0.827, "500 K": 0.87, "600 K": 0.897}}, "dielectric_response": {"method": "Perturbation theory in r²SCAN+rVV10 by our DFT code, on a shifted 2×2×2 mesh, with the ions' part from the harmonic modes at Γ. One soft mode can dominate that part in a cell.", "known_error": "These weren't themselves checked against measurements. In 356 oxide cells both constants were a median 2% above those of a method in VASP, whose static constant erred by about 25% against measured oxides. That one was 1.6 to 1.8 times too high for five of nine films with much La or Zr, and only 0.4 to 0.6 of the four highest measured constants, those of Nb₂O₅, SrTa₂O₆, LaLuO₃ and a bismuth borate.", "electronic_dielectric_constant": 2.83, "static_dielectric_constant": 8.49, "mean_born_charges_e": {"Al": 2.71, "O": -1.87, "Si": 3.16, "Y": 3.58}}, "run_times": ["r²SCAN+rVV10 relaxation, perturbation theory with a field and Allen–Feldman sums in our DFT code (97 atoms): 399 s on 16 vCPUs (AMD EPYC)."]}